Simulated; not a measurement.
{"material": "WPt2", "space_group": "Immm (71)", "method": "Plane-wave PAW DFT in our DFT code, on a perfect, fully ordered crystal, which may really be disordered, or stable only at another pressure or temperature. The main method, r²SCAN, relaxed it at 0 K within its space group, and searched its primitive cell for a lower electronic or magnetic state. Its Fermi surface is in r²SCAN, PBEsol, LAK (the meta-GGA of Lebeda, Aschebrock and Kümmel), HSE06 and r²SCAN with spin–orbit coupling, all from that structure and any moments, with no further search. Spin–orbit coupling is left out unless it's named. The interpolated bands were cut into sheets at a row of energies, for a thermal mean at 295 K, and Chambers's formula was summed over the electrons' semiclassical orbits on them, without magnetic breakdown. Except in any section on phonons, the scattering isn't calculated. Every state is assumed to have either the same mean free path λ or the same relaxation time, whose size then cancels from the weak-field Hall coefficient.", "definitions": "The Hall tensor R is that of E = (R B) × J, and is negative for electrons. Its mean is a third of its trace. The Hall density is 1/|eR|, from that mean, and counts the carriers only for a single round pocket. ρλ is the resistivity times an equal path, and its mean is that of the mean conductivity. The Hall mobility is the size of the mean R over the mean resistivity, so in an anisotropic metal it mixes directions. It's left out where the anisotropy is extreme, or puts it above the mobility for every choice of axes. The ballistic conductance is per area of the named plane. x lies along a, y in the plane of a and b, and z at right angles to both.", "tests": "Our tests, as shares of a Hall tensor's largest component (or of 0.5e-10 m³/C, if that is more), for assumed scattering: in the main method, finer meshes and sheets moved about 4,000 metals' tensors at 0 K by a median 0.3%, about one in 100 by over 10%, and the worst by 56%. Our own sum over the triangles stands in for the orbits where the usual sheets failed, where ρλ differs over tenfold between directions, or where the tensors at 0 and 295 K lie very far apart. In PBEsol, VASP with BoltzTraP2 repeated 131 cells of up to 8 atoms within a median 2.5% for equal paths and 5% for equal times, though a tenth were over about 20% off, and the worst 73%. The finer settings moved the mean transverse magnetoresistance at 100 T nm by a median 0.3% of itself and up to 20%, where it's over 0.001%. HSE06's k-mesh is twice as coarse as the others', and neither it nor the phonons' meshes were tested.", "lab_check": "Our Hall coefficients missed their lab check, which was fixed beforehand for equal paths. In 15 nonmagnetic compounds at room temperature, two of them silicides and none an aluminide, the main method's differed from the measured ones by a median 59%, with one sign wrong, and 5 of 14 elements' signs were wrong too. For equal times the compounds' differed by 57%, with no sign wrong. With the phonons' own scattering they differed by 39%, with no sign wrong, in the 14 that gave a value. Most of the measurements are of films or were read off figures, and three doubtful ones were left out. Other studies of three of our worst misses, which we looked for only afterwards, differ from those used by up to tenfold and lie nearer to ours, so these figures may overstate our errors up to twofold.", "series": ["Crystals in Immm with 2 Pt and 1 X in the primitive cell: Hall coefficients"], "doubts": ["Some of these results are doubtful; see the notes after them."], "with_the_phonons'_scattering": {"method": "The linearised Boltzmann equation was solved at 295 K, at each functional's own 0 K lattice and without spin–orbit coupling, with harmonic phonons and their couplings from density-functional perturbation theory. It leaves out thermal expansion, anharmonicity, defects and all other scattering. The mean free path is ρλ over the resistivity, averaged over three axes.", "by_method": {"r²SCAN": {"Hall_coefficient_1e-10_m3_C": {"field along a": 4.26, "field along b": 2.38, "field along c": 3.64, "mean": 3.43}, "resistivity_uohm_cm": {"along a": 9.18, "along b": 19.5, "along c": 36.6, "mean": 16.0}, "mean_free_path_nm": 5.5, "Hall_mobility_cm2_V_s": 21.0, "cell_lengths_A": [2.773, 3.956, 8.3]}, "PBEsol": {"Hall_coefficient_1e-10_m3_C": {"field along a": 3.82, "field along b": 1.97, "field along c": 3.28, "mean": 3.02}, "resistivity_uohm_cm": {"along a": 7.66, "along b": 17.3, "along c": 30.6, "mean": 13.6}, "mean_free_path_nm": 6.34, "Hall_mobility_cm2_V_s": 22.0, "cell_lengths_A": [2.761, 3.938, 8.262]}, "RPBE": {"Hall_coefficient_1e-10_m3_C": {"field along a": 4.39, "field along b": 2.22, "field along c": 3.63, "mean": 3.41}, "resistivity_uohm_cm": {"along a": 9.88, "along b": 21.0, "along c": 38.8, "mean": 17.2}, "mean_free_path_nm": 5.25, "Hall_mobility_cm2_V_s": 20.0, "cell_lengths_A": [2.808, 3.994, 8.396]}}, "the_resistivity's_lab_check": "This method missed its lab check. At room temperature the main method differed from the measured phonon-limited resistivities of 10 compounds by a factor of 1.6 on average (7 too low). Studies of one compound can differ by 70%. It differed from 16 less certain values, most of which include defects' resistance, by a factor of 1.9 on average (15 too low)."}, "Hall_coefficient_at_295_K_for_assumed_scattering_1e-10_m3_C": {"r²SCAN": {"equal_mean_free_paths": {"field along a": 2.38, "field along b": 0.108, "field along c": 1.59, "mean": 1.36}, "equal_relaxation_times": {"field along a": 4.89, "field along b": 0.953, "field along c": 1.76, "mean": 2.53}}, "PBEsol": {"equal_mean_free_paths": {"field along a": 2.48, "field along b": 0.356, "field along c": 1.73, "mean": 1.52}, "equal_relaxation_times": {"field along a": 4.88, "field along b": 0.965, "field along c": 1.82, "mean": 2.56}}, "LAK": {"equal_mean_free_paths": {"field along a": 2.37, "field along b": -0.09, "field along c": 1.49, "mean": 1.26}, "equal_relaxation_times": {"field along a": 5.05, "field along b": 1.01, "field along c": 1.71, "mean": 2.59}}, "HSE06": {"equal_mean_free_paths": {"field along a": 1.98, "field along b": 0.31, "field along c": 1.43, "mean": 1.24}, "equal_relaxation_times": {"field along a": 4.77, "field along b": 1.03, "field along c": 1.65, "mean": 2.48}}, "r²SCAN with spin–orbit coupling": {"equal_mean_free_paths": {"field along a": 2.68, "field along b": 0.248, "field along c": 1.7, "mean": 1.54}, "equal_relaxation_times": {"field along a": 4.89, "field along b": 0.888, "field along c": 1.55, "mean": 2.44}}}, "its_mean_for_equal_paths": {"sign": "All 5 methods with a value have it positive, though they share that assumption.", "range_across_methods_1e-10_m3_C": 0.3, "as_percent_of_their_mean_size": 22.0}, "from_that_mean": {"r²SCAN": {"sign": "as of holes", "Hall_density_1e22_per_cm3": 4.6, "Hall_density_per_atom": 0.698, "Hall_mobility_for_each_nm_of_path_cm2_V_s": 1.53}, "PBEsol": {"sign": "as of holes", "Hall_density_1e22_per_cm3": 4.11, "Hall_density_per_atom": 0.624, "Hall_mobility_for_each_nm_of_path_cm2_V_s": 1.72}, "LAK": {"sign": "as of holes", "Hall_density_1e22_per_cm3": 4.96, "Hall_density_per_atom": 0.753, "Hall_mobility_for_each_nm_of_path_cm2_V_s": 1.39}, "HSE06": {"sign": "as of holes", "Hall_density_1e22_per_cm3": 5.04, "Hall_density_per_atom": 0.765, "Hall_mobility_for_each_nm_of_path_cm2_V_s": 1.32}, "r²SCAN with spin–orbit coupling": {"sign": "as of holes", "Hall_density_1e22_per_cm3": 4.04, "Hall_density_per_atom": 0.614, "Hall_mobility_for_each_nm_of_path_cm2_V_s": 1.65}}, "by_band_in_r²SCAN_for_equal_paths": {"about": "The bands near the Fermi level, upwards in energy, but for those with next to no part. Two that a screw axis sticks together on a face of the zone count as one.", "bands": [{"percent_of_the_conductivity": 3.6, "part_of_the_mean_Hall_coefficient_1e-10_m3_C": 0.462}, {"percent_of_the_conductivity": 15.4, "part_of_the_mean_Hall_coefficient_1e-10_m3_C": 0.312}, {"percent_of_the_conductivity": 42.0, "part_of_the_mean_Hall_coefficient_1e-10_m3_C": 0.424}, {"percent_of_the_conductivity": 39.0, "part_of_the_mean_Hall_coefficient_1e-10_m3_C": 0.16}]}, "magnetoresistance": {"about": "The rise of the resistivity in a field, in % and to no finer than 0.001, for equal paths. It depends only on the field times the path. A mean is over fields and currents along x, y and z. These values have no lab check.", "transverse_mean": {"r²SCAN": {"100 T nm": 0.61, "1000 T nm": 25.0}, "PBEsol": {"100 T nm": 0.62, "1000 T nm": 25.0}, "LAK": {"100 T nm": 0.6, "1000 T nm": 25.0}, "HSE06": {"100 T nm": 0.63, "1000 T nm": 23.0}, "r²SCAN with spin–orbit coupling": {"100 T nm": 0.5, "1000 T nm": 23.0}}, "longitudinal_mean": {"r²SCAN": {"100 T nm": 0.37, "1000 T nm": 13.0}, "PBEsol": {"100 T nm": 0.34, "1000 T nm": 12.0}, "LAK": {"100 T nm": 0.36, "1000 T nm": 13.0}, "HSE06": {"100 T nm": 0.41, "1000 T nm": 14.0}, "r²SCAN with spin–orbit coupling": {"100 T nm": 0.28, "1000 T nm": 12.0}}, "in_r²SCAN_at_100_T_nm": {"field along x": {"current along x": 0.11, "current along y": 0.32, "current along z": 0.65}, "field along y": {"current along x": 0.2, "current along y": 0.3, "current along z": 1.3}, "field along z": {"current along x": 0.35, "current along y": 0.87, "current along z": 0.7}}}, "Fermi_surface": {"r²SCAN": {"rho_lambda_1e-16_ohm_m2": {"along a": 5.08, "along b": 11.2, "along c": 19.3, "mean": 8.87}, "mean_speed_1e5_m_s": 6.7, "ballistic_conductance_1e15_S_m2": {"(001)": 0.517, "(100)": 1.21, "(010)": 0.735, "(110)": 1.06, "(101)": 1.16, "(011)": 0.696, "(111)": 1.03}}, "PBEsol": {"rho_lambda_1e-16_ohm_m2": {"along a": 5.03, "along b": 11.4, "along c": 18.6, "mean": 8.82}, "mean_speed_1e5_m_s": 6.42, "ballistic_conductance_1e15_S_m2": {"(001)": 0.532, "(100)": 1.22, "(010)": 0.728, "(110)": 1.07, "(101)": 1.17, "(011)": 0.691, "(111)": 1.04}}, "LAK": {"rho_lambda_1e-16_ohm_m2": {"along a": 5.13, "along b": 11.2, "along c": 20.8, "mean": 9.03}, "mean_speed_1e5_m_s": 6.87, "ballistic_conductance_1e15_S_m2": {"(001)": 0.487, "(100)": 1.19, "(010)": 0.729, "(110)": 1.04, "(101)": 1.14, "(011)": 0.689, "(111)": 1.02}}, "HSE06": {"rho_lambda_1e-16_ohm_m2": {"along a": 5.37, "along b": 10.7, "along c": 24.4, "mean": 9.36}, "mean_speed_1e5_m_s": 7.86, "ballistic_conductance_1e15_S_m2": {"(001)": 0.442, "(100)": 1.14, "(010)": 0.738, "(110)": 1.01, "(101)": 1.09, "(011)": 0.686, "(111)": 0.983}}, "r²SCAN with spin–orbit coupling": {"rho_lambda_1e-16_ohm_m2": {"along a": 5.18, "along b": 11.7, "along c": 23.8, "mean": 9.37}, "mean_speed_1e5_m_s": 6.28, "ballistic_conductance_1e15_S_m2": {"(001)": 0.443, "(100)": 1.17, "(010)": 0.703, "(110)": 1.02, "(101)": 1.12, "(011)": 0.66, "(111)": 0.992}}}, "at_0_K": {"Hall_coefficient_1e-10_m3_C": {"r²SCAN": {"equal_mean_free_paths": {"field along a": 2.19, "field along b": 0.024, "field along c": 1.5, "mean": 1.24}, "equal_relaxation_times": {"field along a": 4.86, "field along b": 0.95, "field along c": 1.75, "mean": 2.52}}}, "largest_change_of_a_component_with_finer_meshes_and_sheets_in_r²SCAN": {"equal_mean_free_paths": {"1e-10_m3_C": 0.004, "percent_of_the_largest_component": 0.2}, "equal_relaxation_times": {"1e-10_m3_C": 0.009, "percent_of_the_largest_component": 0.2}}}, "copper_calculated_likewise": {"Hall_coefficient_at_295_K_1e-10_m3_C": {"with_the_phonons'_scattering": {"r²SCAN": -0.399, "PBEsol": -0.389, "RPBE": -0.477}, "equal_mean_free_paths": {"r²SCAN": -0.357, "PBEsol": -0.358, "LAK": -0.35, "HSE06": -0.375}, "equal_relaxation_times": {"r²SCAN": -0.452, "PBEsol": -0.453, "LAK": -0.444, "HSE06": -0.472}}, "transverse_magnetoresistance_at_100_T_nm_percent": {"r²SCAN": 0.027, "PBEsol": 0.027, "LAK": 0.027, "HSE06": 0.028}}, "structure_in_r²SCAN": {"conventional_cell": {"lengths_A": [2.7729, 3.9561, 8.2997], "angles_deg": [90.0, 90.0, 90.0]}, "primitive_vectors_A": [[-1.3865, 1.978, 4.1499], [1.3865, -1.978, 4.1499], [1.3865, 1.978, -4.1499]], "fractional_sites": [["W", 0.0, 0.0, 0.0], ["Pt", 0.3368, 0.3368, 0.0], ["Pt", 0.6632, 0.6632, 0.0]]}, "notes_on_the_results": {"doubts": ["In HSE06 the program warned of a possible lower state, with a gap or unpaired spins, though true metals can get that warning too. None was searched for.", "In r²SCAN its ρλ differs 3.8-fold between directions, so a polycrystal's Hall coefficient can lie far from this mean."]}, "run_times": ["relaxation of the crystal in our DFT code, with no result as it ran out of memory: 447 s on 32 vCPUs (AMD EPYC).", "r²SCAN relaxation of the crystal, with a search for lower electronic states, in our DFT code (3 atoms): 80 s on one H100.", "r²SCAN Fermi sheets at 295 K, with their orbits in a magnetic field, in our DFT code (3 atoms): 238 s on 16 vCPUs (Intel Xeon).", "r²SCAN Fermi sheets at 0 K, with their orbits in a magnetic field, in our DFT code, 2 runs (3 atoms): 84 to 238 s each on 16 vCPUs (Intel Xeon).", "PBEsol Fermi sheets at 295 K, with their orbits in a magnetic field, in our DFT code (3 atoms): 91 s on 16 vCPUs (AMD EPYC).", "LAK Fermi sheets at 295 K, with their orbits in a magnetic field, in our DFT code (3 atoms): 235 s on 16 vCPUs (Intel Xeon).", "HSE06 Fermi sheets at 295 K, with their orbits in a magnetic field, in our DFT code (3 atoms): 133 s on 16 vCPUs (AMD EPYC).", "r²SCAN with spin–orbit coupling Fermi sheets at 295 K, with their orbits in a magnetic field, in our DFT code (3 atoms): 250 s on 16 vCPUs (AMD EPYC 9755).", "r²SCAN phonons and their Hall coefficient, in our DFT code (3 atoms): 2,532 s on 32 vCPUs (AMD EPYC).", "PBEsol relaxation of the crystal, with a search for lower electronic states, in our DFT code (3 atoms): 283 s on 32 vCPUs (AMD EPYC).", "PBEsol phonons and their Hall coefficient, in our DFT code (3 atoms): 1,757 s on 32 vCPUs (AMD EPYC 9755).", "RPBE relaxation of the crystal, with a search for lower electronic states, in our DFT code (3 atoms): 205 s on 32 vCPUs (AMD EPYC).", "RPBE phonons and their Hall coefficient, in our DFT code (3 atoms): 2,443 s on 32 vCPUs (AMD EPYC 9755)."]}